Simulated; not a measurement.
{"formula": "BN", "space_group": "Fmm2", "property": "vacancy", "of": {"defect": "B vacancy", "charge": 0}, "method": {"name": "r²SCAN+rVV10 supercell, relaxed in a fixed cell", "program": "dft", "known_error": "In 25 pure metals the vacancy's energy was 0.3 eV from the measured one on average and up to 1.1 eV off, and five vacancies other than O's in compounds with a gap were 0.2 to 1.1 eV too low; no alloy or metallic compound was checked, and of magnetic compounds only two oxides, whose O vacancies were 0.3 and 0.9 eV too high."}, "notes": ["Only the neutral defect was calculated, though in a crystal with a gap a charged one may cost less.", "The remaining notes are on the crystal's structure and ground state.", "The gap in r²SCAN+rVV10 is typically 20 to 30% too narrow, by our tests."], "structure": {"cell": {"a": 2.502, "b": 6.587, "c": 4.327}, "sites": [["B", "4a", 0, 0, 0], ["N", "4a", 0, 0, 0.3335]], "relaxed_in": "r²SCAN+rVV10", "starting_structure": "a calculated one from the Materials Project"}, "values": {"formation_energy_with_its_atom_put_in_its_element_eV": null, "element_as": null, "change_of_net_moment_muB": null}, "ground_state": {"method": "r²SCAN+rVV10", "program": "dft", "energy_above_hull_meV_per_atom": 0, "magnetic_order": "none"}, "notes_on_the_results": {"notes": ["Its energy isn't settled. Of the 33 atoms over 5.0 Å away, it moves 19 by more than the 0.5 Å that is allowed. The largest such move is N's 0.75 Å, so the supercell may be too small for it, or the crystal unstable. The crystal itself has a lower form, into which the defect lets it relax. With the atom put back, the supercell of 96 atoms relaxes to 2 meV per atom under the crystal, or 0.23 eV in all. There B has moved furthest, by 0.36 Å, and to within 0.1 Å the space group is P-6m2. In a supercell of 96 atoms that repeats every 10.0 Å, the calculation gave 10.45 eV for the vacancy, against α-rhombohedral B (space group R-3m). The vacancy is set against the supercell relaxed without it, which lies 0.23 eV under the undistorted crystal. The cell's net moment changed by 3.00 μB. A lone vacancy's energy in this crystal may be very different, so nothing here counts as a value. A learned potential (PET-OMat) gave DFT its first guess. Two further starting structures for DFT had a new bond between two of the vacancy's anions. Those gave no clearly lower form."]}, "run_times": {"this_property": ["The learned potential PET-OMat, relaxations of a supercell with a vacancy (95 atoms, 1 defect position): 95 s on 16 vCPUs (AMD EPYC).", "r²SCAN+rVV10 relaxation in a fixed cell, 9 runs (2×2×2 k-mesh): from 22 s (95 atoms, 7 steps) to 78 s (95 atoms, spin-polarised, 13 steps) on 16 vCPUs (AMD EPYC), summing to 7.3 min.", "r²SCAN+rVV10 single point, 19 runs: from 17 s to 53 s (both of those: 95 atoms, 2×2×2 k-mesh, spin-polarised) on 16 vCPUs, summing to 7.9 min.", "r²SCAN+rVV10 single point, 2 runs (2 atoms): 4 s (384 k-points) and 5 s (768 k-points) on 4 vCPUs (AMD EPYC).", "Together these used 4.5 vCPU-hours.", "Its runs, timed or not, include those on the perfect crystal, but not any shared ones behind its element's energy."]}}